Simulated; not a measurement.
{"formula": "W3Fe3N", "space_group": "Fd-3m", "property": "dilute substitutional solute", "of": {"solute": "O", "on_the_site_of": "N"}, "method": {"name": "r²SCAN supercell, relaxed in a fixed cell and corrected for its strain", "program": "dft", "known_error": "In pure non-magnetic metals, plain r²SCAN missed 22 measured heats of solution by 0.13 eV on average and up to 0.5, 32 changes of volume by 0.6 Å³ and up to 3.8, with transition metals' the worst, and 18 bindings with a vacancy by 0.07 eV and up to 0.2, and all three heats at saturation were 0.3 to 0.7 eV too high; no compound was checked; no magnet was checked in this functional."}, "notes": ["One atom of O took the place of one of N in a ferromagnetic supercell of 112 atoms that repeats every 11.1 Å, and the atoms were relaxed in the fixed cell.", "The values leave out spin–orbit coupling.", "The remaining notes are on the crystal's structure and ground state.", "r²SCAN can give a metal moments that are too large, or that the real one lacks, and can choose the wrong order.", "r²SCAN puts the magnetic metals Cr, Fe and Co too low in energy beside many of their compounds, so this crystal's energy above the hull may be too high."], "values": {"replaces": "N", "heat_of_solution_from_its_element_eV": -1.24, "chemical_potential_of_the_replaced_atom_for_that_heat_from_its_element_eV": -0.96, "heat_of_solution_at_saturation_eV": 1.91, "change_of_volume_Å3_per_solute_atom": 0.0}, "structure": {"origin_choice": 2, "cell": {"a": 11.128}, "sites": [["W", "48f", 0.4282, 0.125, 0.125], ["Fe", "16c", 0, 0, 0], ["Fe", "32e", 0.2069, 0.2069, 0.2069], ["N", "16d", 0.5, 0.5, 0.5]], "relaxed_in": "r²SCAN", "starting_structure": "a calculated one from the Materials Project"}, "ground_state": {"method": "r²SCAN", "program": "dft", "energy_above_hull_meV_per_atom": 92, "magnetic_order": "ferromagnetic"}, "notes_on_the_results": {"notes": ["Its heat of solution on N is −1.24 eV, counted from O₂ molecules, so dissolving it gives off heat. By these energies the host lies above a mixture of other phases, and so can't grow in equilibrium. The conditions that those would set stand in for its growth, with a chemical potential, counted from the element at 0 K, of −0.96 eV for N. Those conditions are richer in its gas than 1 bar at 1000 K, so that limit isn't kept here. At saturation the heat on N is 1.91 eV, with chemical potentials, counted from the elements at 0 K, of −3.15 eV for O and −0.96 eV for N, in equilibrium with elemental W, solid WN from OQMD and solid WO₂ from the Materials Project. That heat depends on how stable solid WN really is, for which only a predicted structure was used. The higher the heat at saturation, the less dissolves there. The other elements' sites weren't calculated, and may be cheaper. The host lies 92 meV per atom above its competing phases of other formulas, and is taken as level with them for the chemical potentials, which is a convention: setting them by the host and some of those phases could move a heat by many times that much.", "Relaxing moves the nearest atoms: 6 W by 0.06 Å outwards. The O stays on the site, and as nearest neighbours has 6 W at 2.18 Å. By the cell's stress and the host's bulk modulus, each atom of O would hardly change the crystal's volume, by 0.0 Å³. The O has next to no moment. It changes the crystal's net moment by −1.61 μB.", "No site between the atoms was calculated. The cell was relaxed again after the O had been pushed 0.3 Å off its place, so that no symmetry could hold it. That gained no more than 0.02 eV. A lower form may still have been missed. Zero-point motion and the entropy of vibrations are left out."]}, "run_times": {"this_property": ["Choice of a supercell, 2 runs: 1 to 2 s each on 16 vCPUs.", "r²SCAN single point (28 atoms, 432 k-points, spin-polarised): 1.8 min on 4 vCPUs (Intel Xeon Platinum 8488C).", "r²SCAN single point, 3 runs (spin-polarised): from 13 s (28 atoms, 432 k-points) to 4.2 min (112 atoms, 108 k-points) on 16 vCPUs, summing to 5.2 min.", "r²SCAN relaxation in a fixed cell, 3 runs (112 atoms, 3×3×3 k-mesh, spin-polarised): from 56 s (3 steps) to 7.0 min (6 steps) on 16 vCPUs, summing to 11 min.", "Together these used 4.5 vCPU-hours.", "Its runs, timed or not, include those on the perfect crystal, but not any shared ones behind its elements' energies and its competing phases."]}}